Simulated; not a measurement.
{"formula": "CrNi12Al3", "space_group": "P4/mmm", "property": "magnetocrystalline anisotropy and orbital moments", "method": {"name": "r²SCAN with spin–orbit coupling, in the projected form, by second variation, summed by tetrahedra", "program": "dft", "known_error": "On 20 ferromagnetic metals in our tests, given their measured structures and orders, it had the measured easy direction for 16 and the anisotropy constant within a factor of two for 10, but another order can reverse its sign. r²SCAN has no unique form for spins that can tilt. On 60 random magnets with small cells, in the DFT code but with smearing, older PAW data and coarser k-meshes, the spin–orbit part in its multicollinear form, which we trust less, differed from the projected form's by a median of 21%, and had the other sign for 6. In the projected form, second variation came within 10% of self-consistent runs for 56 of the 58 of those that had both."}, "notes": ["The anisotropy is for 0 K, and includes the dipolar energy. We haven't tested the orbital moments against measurements.", "An element's sites are numbered as they come in the structure.", "The remaining notes are on the crystal's structure and ground state.", "r²SCAN puts the magnetic metals Cr, Fe and Co too low in energy beside many of their compounds, so one that has been made can seem unstable, most of all where that element is among its competing phases.", "r²SCAN can give a metal moments that are too large, or that the real one lacks, and can choose the wrong order."], "caution": "Some of these results are doubtful; see the notes after them.", "values": {"anisotropy_constant_MJ_per_m3": -0.026, "anisotropy_energy_meV_per_magnetic_atom": -0.028, "easy_plane_at_right_angles_to": "c", "direction_is_clear_of_the_k_point_error": false, "orbital_moments_μB": {"spins along c": {"Cr": 0.002, "Ni1": 0.02, "Ni2": 0.018, "Ni3": 0.015, "Ni4": 0.023, "Ni5": 0.02}, "spins along [110]": {"Cr": -0.003, "Ni1": 0.013, "Ni2": 0.022, "Ni3": 0.022, "Ni4": 0.02, "Ni5": 0.019}}}, "structure": {"cell": {"a": 3.523, "c": 14.093}, "sites": [["Cr", "1a", 0, 0, 0], ["Ni", "1c", 0.5, 0.5, 0], ["Ni", "1d", 0.5, 0.5, 0.5], ["Ni", "2h", 0.5, 0.5, 0.2494], ["Ni", "4i", 0, 0.5, 0.124], ["Ni", "4i", 0, 0.5, 0.3749], ["Al", "1b", 0, 0, 0.5], ["Al", "2g", 0, 0, 0.2512]], "relaxed_in": "r²SCAN", "starting_structure": "a calculated one, made by putting other elements into a structure from the Materials Project or the Crystallography Open Database and relaxing it with the learned potential PET-OMat"}, "ground_state": {"method": "r²SCAN", "program": "dft", "energy_above_hull_meV_per_atom": 2, "magnetic_order": "ferrimagnetic"}, "notes_on_the_results": {"notes": ["Spin–orbit coupling is added to the collinear state by second variation. In r²SCAN the spin moments within atomic spheres are Cr −2.30, Ni1 0.08, Ni2 0.38, Ni3 0.32, Ni4 0.26, Ni5 0.35, Al1 −0.03 μB. The magnetic atoms are taken to be those of Cr.", "The spins come out lying in the plane at right angles to c. Along c they cost 0.0279 meV per magnetic atom more, so K = −0.0256 MJ/m³, to within about 0.0207 from the k-points and how they are summed. K is too near its error, so which direction is easier isn't settled.", "In meV per magnetic atom, the energy along [110] less that along c is made of +0.003 from spin–orbit coupling in second variation with smearing, +0.021 from removing the smearing and −0.052 from the dipolar fields between the atoms (without a sample's shape). Half the change in each element's spin–orbit energy is Cr −0.021, Ni +0.024, Al +0.000. That splits what two elements cause together equally between them, and would add up to the first part if second order were exact. The shares leave out what removing the smearing adds, so they are at best a rough guide to which element causes the anisotropy.", "Orbital moments are means over a site's atoms, projected on orthogonalised (Löwdin) atomic orbitals, in second variation, and positive where parallel to the atom's spin.", "The elements' parts nearly cancel, so second variation may be far off a self-consistent result.", "The dipolar part is summed over the spin density of the run without spin–orbit coupling. It leaves out each atom's field on itself, taking an atom to be all the points that lie nearest to it.", "In its projected form, r²SCAN sees the spin density only along the direction that is being tested, so a tilt of the spins away from that direction has no exchange field.", "The finest k-mesh has 2,904 points. The directions' energies are summed on it by tetrahedra, which have no smearing but converge more slowly with the k-mesh. The density, the spin and orbital moments and the elements' shares have a Gaussian smearing of 0.1 eV. The PAW data and the cutoff, of 528 eV, are the defaults of the DFT code."]}, "run_times": {"this_property": ["r²SCAN single point (16 atoms, 363 k-points, spin-polarised): 17 s on 8 vCPUs (Intel Xeon).", "NumPy and SciPy, dipolar sum over the spin density: 5 s on 8 vCPUs (Intel Xeon).", "r²SCAN single point with force-theorem magnetic anisotropy, continued from the converged state (16 atoms, 363 k-points, 2,904-point k-mesh for the non-self-consistent bands, spin-polarised): 2.6 min on 8 vCPUs (Intel Xeon).", "Together these used 24 vCPU-minutes."]}}